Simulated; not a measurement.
{"formula": "TmMgSn", "space_group": "I4/mmm", "property": "orbital make-up of the electronic states", "method": {"name": "r²SCAN, with Löwdin's projections of the states", "program": "our DFT code", "known_error": "In our tests on 61 crystals, our DFT code and VASP agreed within 0.05 eV on a centre and 1 point on a share nine times in ten, but another choice of orbitals often changes a share by 10 to 60% of itself, and typically moves a centre by 0.1 eV, or by 0.3 for an early metal's d and 0.7 for a metal's p."}, "notes": ["Our DFT code projects the states on free atoms' orbitals, made orthogonal by Löwdin's method, and our own script averages over energy, so counts and shares are approximate.", "A shell's centre is the mean energy of the middle 80% of its filled states, over all its element's atoms, and its marks are the means around their 10% and 90% points. Its count includes its share of the bonds, so a formally empty shell has one too.", "Energies are from the Fermi level, and states are counted down to −17 eV. A shell may have gaps between its marks, so its centre is a mean and needn't be a level. Weight in a distant band can pull a mark far out, and the centre too.", "Densities of states are of both spins, and are converged to about 5%, except beside narrow peaks and in dips. Those at the Fermi level are averaged over about 0.1 eV, so beside a steep edge they take in its tail.", "The rest of the states lies in shells that aren't named, such as most elements' outer s, or in no orbital, as between the atoms. Most metals' empty p shells aren't projected on, so their neighbours' counts and shares take in part of that weight.", "The d shell of Tm is wide enough to take in part of the neighbours' states, so its weight in the filled states and at the Fermi level can be too high.", "These states are calculated without spin–orbit coupling, which would split Sn 5p.", "The remaining notes are on the crystal's structure and ground state.", "Tm is calculated as trivalent, with its 4f electrons held in the core, so their moment and levels are left out. Its PAW file is pslibrary's, regenerated with an added f projector that was set by agreement with VASP.", "The ground state's values with spin–orbit coupling are our DFT code's without it, plus the changes that VASP finds in r²SCAN, since our DFT code can't add it with our PAW files that hold 4f electrons in the core."], "caution": "The crystal's structure or ground state is in some doubt; see the notes after the results.", "values": {"filled_shells": {"Tm 5d": {"electrons_per_atom": 2.2, "centre_eV": -1.9, "lower_mark_eV": -6.0, "upper_mark_eV": -0.4}, "Sn 5s": {"electrons_per_atom": 1.4, "centre_eV": -7.59, "lower_mark_eV": -8.6, "upper_mark_eV": -4.7}, "Sn 5p": {"electrons_per_atom": 3.6, "centre_eV": -2.25, "lower_mark_eV": -4.3, "upper_mark_eV": -0.8}}, "states_at_the_fermi_level_per_eV_per_atom": 0.3, "mean_states_per_eV_per_atom_in_ranges_from_the_fermi_level": {"−1.5 to 0 eV": 0.59, "−0.3 to 0 eV": 0.29, "0 to 0.3 eV": 0.31, "0 to 1.5 eV": 0.33}, "shares_at_the_fermi_level_percent": {"Tm 5d": 60, "Sn 5p": 23, "Sn 5s": 1, "the rest": 16}, "states_at_the_fermi_level_per_eV_per_atom_of_its_element": {"Tm 5d": 0.54, "Sn 5s": 0.009, "Sn 5p": 0.21}}, "structure": {"cell": {"a": 4.341, "c": 15.713}, "sites": [["Tm", "4e", 0, 0, 0.1667], ["Mg", "4c", 0, 0.5, 0], ["Sn", "4e", 0, 0, 0.3627]], "relaxed_in": "r²SCAN", "starting_structure": "a calculated one from the Materials Project"}, "ground_state": {"method": "r²SCAN", "program": "our DFT code", "energy_above_hull_meV_per_atom": 0, "magnetic_order_without_4f_moments": "none"}, "notes_on_the_results": {"notes": ["Within 1.5 eV of the Fermi level the density of states, per eV and atom and averaged over about 0.1 eV, is highest (0.89) at −1.30 eV. It stays above half of that from −2.38 to −0.58 eV. Within 1.5 eV of the Fermi level it is lowest (0.24) at +0.50 eV.", "The remaining notes are on the crystal's structure and ground state.", "Learned potentials relaxed some other structures of this formula and put them higher, and DFT didn't calculate them, so one may still be lower."]}, "run_times": {"this_property": ["Our DFT code, r²SCAN single point with density of states (6 atoms, 9×9×9 k-mesh, 16×16×16 k-mesh for the density of states): 10 s on 16 vCPUs (AMD EPYC)."]}}